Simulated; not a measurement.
{"formula": "Tl4CdI6", "space_group": "P4/mnc", "property": "relaxed structure and formation energy", "method": {"name": "r²SCAN+rVV10", "program": "our DFT code", "known_error": "On compounds with a large volume per atom in our tests, it missed measured formation enthalpies by 0.06 eV per atom and volumes by 1.7% on average. Its competing phases and elements may have used any of our builds. Put on one zero, their energies agreed within 0.13 meV per atom in nine of ten, but about one magnetic run in fifty ended in another state."}, "notes": ["A learned potential took the relaxation's first steps, and DFT finished it. No distortion of lower symmetry was looked for, except any that an order of spins or orbitals brings, so the crystal may be unstable against one.", "The values with spin–orbit coupling rest on a further run, with no atom moved. All the others leave it out. In our tests on six compounds, our DFT code and VASP differed by 0.01 eV per atom on average in the coupling's effect on the formation energy.", "The hull is built from a list of measured and predicted phases of these elements, in the same method. Most of those were relaxed by a learned potential and then loosely by DFT, which in a few left the potential's cell as it was.", "Without spin–orbit coupling, which lowers free atoms of Tl, Pb, Bi and Po, the cohesive energy is too high.", "A label such as I1 counts that element's sites, in the structure's order.", "The formation energy is relative to hcp Tl, hcp Cd and solid I₂.", "Our list of phases has no other structure of this formula, so none was compared.", "Without spin–orbit coupling, the gap in r²SCAN+rVV10 of a halide of Tl or Pb is typically about 10% too narrow.", "With spin–orbit coupling a gap in r²SCAN+rVV10 is usually too narrow, so it needn't be nearer the real one than the gap without."], "caution": "Some of these results are doubtful; see the notes after them.", "values": {"formation_energy_eV_per_atom": -0.736, "energy_above_hull_meV_per_atom": 0, "cohesive_energy_eV_per_atom": 2.51, "band_gap_eV": 2.32, "gap_is_direct": true, "least_direct_gap_eV": 2.32, "density_g_per_cm3": 6.99, "volume_Å3_per_atom": 36.55, "magnetic_order": "none", "formation_energy_with_spin_orbit_eV_per_atom": -0.668, "band_gap_with_spin_orbit_eV": 1.94, "least_direct_gap_with_spin_orbit_eV": 1.94, "dimensions_of_bonding": 3, "is_polar": false, "nearest_neighbours_Å": {"Cd–I": 2.85, "Tl–I": 3.45}, "neighbours": {"Tl": "8 I at 3.45 to 3.89 Å and 1 Tl at 3.75 Å", "Cd": "6 I (2 at 2.85 and 4 at 3.12 Å) [CdI₆ octahedron]", "I1": "1 Cd at 2.85 Å and 4 Tl at 3.51 Å", "I2": "1 Cd at 3.12 Å and 6 Tl (2 at 3.45, 2 at 3.59 and 2 at 3.89 Å)"}, "lowest_mixture_of_other_formulas": [{"formula": "TlI", "space_group": "Cmcm", "share_of_atoms": 0.545, "formation_energy_eV_per_atom": -0.724, "structure_is_from": "the Materials Project"}, {"formula": "TlCdI3", "space_group": "Pnma", "share_of_atoms": 0.455, "formation_energy_eV_per_atom": -0.722, "structure_is_from": "the Materials Project"}], "energy_above_that_mixture_meV_per_atom": -13}, "measured": ["Measured at an unlisted temperature: a = 9.229 Å and c = 9.605 Å (Wang et al., Crystal Growth & Design, 2014; COD 4510234). The relaxed volume is 1.7% smaller. In the measured cell, the relaxed fractional coordinates put every atom within 0.05 Å of its measured place.", "The measured optical gap is 2.8 eV, at an unstated temperature, taken here to be of the form with space group P4/mnc (Wang et al., Crystal Growth & Design, 2014).", "Measured: band gap 2.8 eV (direct).", "Measured: band gap 2.8 eV.", "Measured: volume 37.19 Å³/atom (293 K, diffraction).", "Measured: volume 37.12 Å³/atom (diffraction).", "Measured: volume 37.16 Å³/atom (293 K, diffraction)."], "structure": {"cell": {"a": 9.102, "c": 9.706}, "sites": [["Tl", "8g", 0.1457, 0.6457, 0.25], ["Cd", "2a", 0, 0, 0], ["I", "4e", 0, 0, 0.2933], ["I", "8h", 0.1417, 0.3122, 0]], "relaxed_in": "r²SCAN+rVV10", "before_relaxation": {"source": "a measured one from the Crystallography Open Database", "space_group": "P4/mnc", "cell": {"a": 9.229, "c": 9.605}, "sites": [["Tl", "8g", 0.1466, 0.6466, 0.25], ["Cd", "2a", 0, 0, 0], ["I", "4e", 0, 0, 0.289], ["I", "8h", 0.1411, 0.3157, 0]]}}, "notes_on_the_results": {"notes": ["Through its 8 I, Tl shares faces with 7 Tl and 2 Cd, edges with 2 Tl, and corners with 10 Tl and 2 Cd. Through its 6 I, Cd shares faces with 8 Tl, and corners with 8 Tl.", "No moments survive from a start with parallel spins.", "The band gap is direct, at Γ.", "Its band edges weren't searched for again with spin–orbit coupling, so its gap with that may be too wide."]}, "run_times": {"relaxation_and_ground_state": ["Our DFT code, r²SCAN+rVV10 single point (22 atoms, 3×3×3 k-mesh, spin-polarised): 10 s on 16 vCPUs (AMD EPYC).", "Our DFT code, r²SCAN+rVV10 single point (22 atoms, 8 k-points): 14 s on 4 vCPUs (AMD EPYC).", "Our DFT code, r²SCAN+rVV10 relaxation, 2 runs (22 atoms): 10 s (54 k-points, 2 steps) and 15 s (3×3×3 k-mesh, 7 steps) on 16 vCPUs (AMD EPYC).", "Our DFT code, r²SCAN+rVV10 single point with band energies, 2 runs (22 atoms, 3×3×3 k-mesh): 12 s (bands at 5 k-points) and 20 s (bands at 52 k-points) on 16 vCPUs (AMD EPYC).", "Our DFT code, r²SCAN+rVV10+SOC single point with band energies (22 atoms, 8 k-points, bands at 11 k-points): 26 s on 16 vCPUs (AMD EPYC).", "Together these used 26 vCPU-minutes."]}}